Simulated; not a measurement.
{"formula": "SrLa2Bi2", "space_group": "P4/mbm", "property": "electric field gradients and quadrupole couplings", "method": {"name": "r²SCAN+rVV10", "program": "dft", "known_error": "These runs use the DFT code's usual PAW data, as the ground state did."}, "notes": ["Spin–orbit coupling is left out, which can move the gradients at and beside Bi. In our tests it moved some heavy elements' by next to nothing, and Bi's in Bi₂Se₃ by over half.", "The gradients are those of the magnetic state, whose order, uneven filling of the orbitals or slight distortion can give a site a gradient or an asymmetry that the structure's symmetry forbids. Where it makes a site's atoms differ, the largest is given. An NQR line leaves out the hyperfine field of that order, which would split it."], "caution": "Some of these results are doubtful; see the notes after them.", "values": {"sites": {"Sr": {"Vzz_1e21_V_per_m2": 0.39, "asymmetry": 0.69, "isotope": "87Sr", "quadrupole_coupling_size_MHz": 2.85, "highest_NQR_line_MHz": 0.457}, "La": {"Vzz_1e21_V_per_m2": -7.52, "asymmetry": 0.68, "isotope": "139La", "quadrupole_coupling_size_MHz": 37.5, "highest_NQR_line_MHz": 7.63}, "Bi": {"Vzz_1e21_V_per_m2": -2.16, "asymmetry": 0.66, "Vzz_axis": "at right angles to c (towards a neighbouring Sr)", "isotope": "209Bi", "quadrupole_coupling_size_MHz": 22.0, "highest_NQR_line_MHz": 3.53}}}, "structure": {"cell": {"a": 8.898, "c": 4.458}, "sites": [["Sr", "2a", 0, 0, 0], ["La", "4h", 0.1522, 0.6522, 0.5], ["Bi", "4g", 0.3499, 0.8499, 0]], "relaxed_in": "r²SCAN+rVV10", "starting_structure": "a calculated one from the Alexandria database"}, "ground_state": {"method": "r²SCAN+rVV10", "program": "dft", "energy_above_hull_meV_per_atom": 47, "magnetic_order": "antiferromagnetic"}, "notes_on_the_results": {"notes": ["The gradients are for atoms at rest. Vzz is the tensor's principal value of largest size. A coupling is the size of eQVzz/h, for the isotope's tabulated quadrupole moment Q (Stone, IAEA, INDC(NDS)-0833, 2021, and for Bi arXiv:2503.19488).", "At Sr and La, a coarser mesh of k-points may change the gradient by up to a quarter, or by 0.04 × 10²¹ V/m² where it is small.", "The remaining notes are on the crystal's structure and ground state.", "Only some starts reach its moments, and DFT often gives such a metal moments that the real one lacks, so this one's may not be real.", "In its magnetic order, a distortion strains the crystal by up to 0.4%, which is averaged out in the structure that is given."]}, "run_times": {"this_property": ["r²SCAN+rVV10 single point with electric field gradients (10 atoms, 1,152 k-points, spin-polarised): 7.6 min on 16 vCPUs (Intel Xeon).", "r²SCAN+rVV10 single point with electric field gradients on a coarser k-mesh as a check (10 atoms, 500 k-points, spin-polarised): 3.3 min on 16 vCPUs (Intel Xeon).", "Together these used 2.9 vCPU-hours."]}}